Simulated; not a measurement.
{"step": "CCHCHCHC* → CHCHCHC* + C*", "covered_by": "O*, 10 in the cell, or 9.8 a nm²", "face": "Ru(0001)", "about": "Part of a network of reactions for the thermal atomic layer deposition of Ru on itself. The slab was cut from the crystal at rev-vdW-DF2's lattice (a = 2.711, c = 4.276 Å), and is 6.4 Å thick, with its lowest 50% of atoms held. In rev-vdW-DF2's tests of this slab with Cl, CO and an adatom, a finer k-mesh than the energies' moved an energy of adsorption by up to 0.01 eV (0.5%), a wider cell (where the site was the same) by 0.01 eV (0.6%), and more held layers by 0.07 eV (3.3%), where the percentages are of those energies' mean size.", "method": "Plane-wave PAW DFT in our DFT code. rev-vdW-DF2 made the structures and vibrations, from starts that learned potentials proposed, and r²SCAN+rVV10, optB88-vdW and RPBE are single points on those structures. optB88-vdW is close kin to rev-vdW-DF2, so their agreement shows little. RPBE has no dispersion, so it binds large fragments too weakly, to the slab and to each other. A star marks what is adsorbed. Energies are electronic, with no zero-point energy unless they say so. PET-MAD ran with D3 dispersion. The slab is Ru64, with its lowest 32 atoms held, in a cell of 1.02 nm² by 25 Å, with a dipole correction. Its k-mesh is 2×2 shifted for structures and 3×3 shifted for energies, which are extrapolated from a Gaussian smearing of 0.2 eV. Each energy had a search for lower electronic states. rev-vdW-DF2's also tested for a magnet, and the other methods have spin only where it found one. In a bond or a structure the slab's atoms are marked (s) and the layer's (l), and z is from the slab's highest atom under the layer alone. Atoms count as bonded within 1.22 times the sum of their covalent radii plus 0.1 Å, and hollows of different stacking aren't told apart. Wavenumbers are with the slab held still, so by the reduced mass the stretch of a bond to one of its atoms is too low, by up to about half where that atom is much the lighter. The layer is held still too, so the stretch of a heavy atom's bond to one of its light atoms can be several times too low. The layer's copies are spectators, and whatever the equation names is added to them. Every structure has that same count, which stay whole on the slab but are arranged anew, and its energy is taken against the layer alone, as its own search arranged it, which needn't be the lowest way. What is added can squeeze the spectators into the rest of a small cell, which can cost more than on a wide face at this coverage. Only a metal atom that is added, bare or in a complex, may bond to spectators, and not if one of its ligands is their like. Any other bond to one counts as another species, and so as another step. Whether such a layer would form, or last at a process's temperature, isn't tested here. Each reactant and product is at its lowest found, in a cell of its own with the whole layer.", "the_layer_alone_in_rev-vdW-DF2": {"copies_by_their_bonds": {"O to 3 Ru": 10}}, "search": "The learned potential PET-MAD began 18 scans and 40 guesses with the bonds half made, tried tops in 64 further arrangements of the spectators, and refined the lowest. DFT tried 3 of its lowest paths, and a lower one may exist. Moves between sites, of the spectators too, are taken to be faster than the step.", "known_errors": ["Against 15 barriers of small molecules on Ru, Rh, Ir and NiAl, derived from measurements (three are those of functionals that match molecular beams, one of them RPBE), the mean absolute error was 0.41 eV (46% of the mean size) in rev-vdW-DF2, 0.50 (55%) in r²SCAN+rVV10, 0.35 (39%) in optB88-vdW and 0.16 (18%) in RPBE. On average rev-vdW-DF2 put the 7 from the gas 0.56 eV (77%) too low, the 5 splittings on the surface 0.29 eV (31%) too low and the 3 recombinations 0.28 eV (22%) too high. In rev-vdW-DF2, 29 differences between them of over 0.2 eV (0.87 on average) were 58% off, and 86% had the right sign. So rev-vdW-DF2 missed our pass mark (0.2 eV and 25%, with differences under 50% off and 85% right in sign). RPBE met it. Trends between faces are barely tested. No measured case had a halogen, a precursor or a large ligand, or was on Mo or a silicide.", "That check is of clean faces. Among spectators only two values were checked, water's binding among O on Ru and CO's barrier to burning among O on Rh (with 0.44 of a layer, against the measured 0.5), and the mean absolute error was 0.18 eV (20% of the mean size) in rev-vdW-DF2, 0.33 (37%) in r²SCAN+rVV10, 0.18 (21%) in optB88-vdW and 0.27 (30%) in RPBE. These are too few for a pass.", "A lower arrangement may exist. A fragment that is no step's reactant has seldom had such a start.", "Of 161 random states and tops on covered faces, a search twice as long from another seed found one lower by over 0.1 eV for 29 (18%), by 1.12 eV at most, and only a higher one for 25. It found one for 1 of the 2 that had none.", "In 14 random cases with no spin in the narrower cells, VASP's r²SCAN+rVV10 gave the saddles' heights over their two ends within 0.008 eV of this program's on average (1.0% of their mean size), and 0.04 eV at worst."], "outcome": "The top is a saddle that was converged on DFT's forces, with a negative curvature along its mode. DFT relaxations from its two sides gave the structures before and after it. Those could stop at 0.05 eV/Å, so either may be a shelf and no true minimum.", "top_above_the_reactants_eV": {"covered": {"rev-vdW-DF2": 2.66, "r²SCAN+rVV10": 2.58, "optB88-vdW": 2.77, "RPBE": 3.08, "range": "0.50 eV, 18% of their mean size (0.19 eV without RPBE)"}, "clean": {"rev-vdW-DF2": 1.68, "r²SCAN+rVV10": 1.73, "optB88-vdW": 1.66, "RPBE": 1.67}}, "top_above_the_products_eV": {"covered": {"rev-vdW-DF2": 1.13, "r²SCAN+rVV10": 1.18, "optB88-vdW": 1.06, "RPBE": 1.17, "range": "0.12 eV, 11% of their mean size (0.12 eV without RPBE)"}, "clean": {"rev-vdW-DF2": 1.37, "r²SCAN+rVV10": 1.51, "optB88-vdW": 1.25, "RPBE": 1.25}}, "reaction_energy_eV": {"covered": {"rev-vdW-DF2": 1.53, "r²SCAN+rVV10": 1.4, "optB88-vdW": 1.71, "RPBE": 1.9, "range": "0.50 eV, 31% of their mean size (0.31 eV without RPBE)", "signs": "agree"}, "clean": {"rev-vdW-DF2": 0.32, "r²SCAN+rVV10": 0.22, "optB88-vdW": 0.41, "RPBE": 0.42}}, "rise_of_the_top_from_the_clean_face_eV": {"rev-vdW-DF2": 2.66, "r²SCAN+rVV10": 2.68, "optB88-vdW": 2.7, "RPBE": 3.07, "range": "0.41 eV, 15% of their mean size (0.04 eV without RPBE)", "signs": "agree"}, "rates": {"about": "By transition-state theory, at kT/h over the highest in free energy of the top and the two sides, with no tunnelling, diffusion or count of equivalent paths. Where two fragments meet, a constant is per site, and is to be multiplied by both coverages. The adsorbate's atoms vibrate harmonically on a rigid slab, with imaginary modes and those under 50 cm⁻¹ raised to that, which understates the entropy of what is loosely bound. They leave out the layer's own vibrations and the entropy of its arrangements.", "°C": [200, 300, 400], "forward": {"rev-vdW-DF2_zero_point_change_to_the_top_eV": -0.05, "rev-vdW-DF2_prefactor_over_the_top_at_300_°C_per_s": "2.5e+12", "log10_rate_constant_per_s": {"rev-vdW-DF2": [-15.4, -10.5, -7.1], "r²SCAN+rVV10": [-14.5, -9.8, -6.5], "optB88-vdW": [-16.6, -11.5, -7.9], "RPBE": [-19.8, -14.2, -10.2], "range": [5.3, 4.4, 3.7], "range_without_RPBE": [2.1, 1.7, 1.4]}}, "backward": {"rev-vdW-DF2_zero_point_change_to_the_top_eV": -0.02, "rev-vdW-DF2_prefactor_over_the_top_at_300_°C_per_s": "8.8e+12", "log10_rate_constant_per_s": {"rev-vdW-DF2": [1.1, 3.2, 4.7], "r²SCAN+rVV10": [0.6, 2.8, 4.3], "optB88-vdW": [1.8, 3.8, 5.2], "RPBE": [0.6, 2.8, 4.4], "range": [1.2, 1.0, 0.9], "range_without_RPBE": [1.2, 1.0, 0.9]}}}, "in_rev-vdW-DF2": {"apart": {"CCHCHCHC*": "C to 3 Ru (×2)", "C*": "C to 3 Ru", "CHCHCHC*": "C to 3 Ru; C to 1 Ru (×2); C to 2 Ru"}, "along_the_path": {"before": {"eV_against_the_top_on_the_structures_mesh": -2.56, "parting_C1–C2_Å": 1.41, "bonded": "C to 3 Ru (×2); C to 1 Ru (×2)"}, "top": {"eV_against_the_top_on_the_structures_mesh": 0.0, "parting_C1–C2_Å": 2.42, "bonded": "C to 3 Ru (×2); C to 2 Ru; C to 1 Ru"}, "after": {"eV_against_the_top_on_the_structures_mesh": -0.11, "parting_C1–C2_Å": 2.64, "bonded": "C to 3 Ru (×2); C to 2 Ru; C to 1 Ru (×2)"}}, "at_the_top": {"bonds_to_the_slab_Å": {"C1–Ru(s)": [1.89, 1.94, 1.96], "C2–Ru(s)": [2.07, 2.5], "C6–Ru(s)": [2.38], "C8–Ru(s)": [1.97, 1.99, 2.03]}, "own_bonds_Å": {"C2–H3": 1.09, "C2–C4": 1.39, "C4–H5": 1.1, "C4–C6": 1.42, "C6–H7": 1.1, "C6–C8": 1.41}, "bader_charge_e": -0.84, "bader_charges_e": {"C1": -0.44, "C2": -0.21, "H3": 0.09, "C4": 0.02, "H5": 0.07, "C6": -0.06, "H7": 0.1, "C8": -0.41}, "work_function_eV": {"the_layer_alone": 6.38, "with_it": 5.6}, "wavenumbers_cm-1": "162i 172 231 305 373 444 523 529 551 561 611 732 757 860 904 1015 1152 1196 1232 1372 1425 3024 3037 3045", "to_the_nearest_spectators_Å": ["C2–O(l) 2.59", "C8–O(l) 2.72", "C1–O(l) 2.75"], "structure_Å": "C1 0.00 0.00 1.10; C2 0.57 2.23 1.85; H3 -0.20 2.78 2.41; C4 1.72 1.92 2.57; H5 1.90 2.47 3.50; C6 2.75 1.03 2.16; H7 3.70 1.05 2.72; C8 2.61 0.04 1.17; Ru(s) -1.41 -0.81 0.00; Ru(s) 1.29 -0.82 -0.01; Ru(s) -0.06 1.59 -0.01; Ru(s) 1.28 3.79 0.03; Ru(s) 2.71 1.58 -0.15; Ru(s) 3.99 -0.80 0.01; O(l) -0.11 4.64 1.19; O(l) 5.33 0.05 1.22; O(l) -2.74 0.05 1.23"}}, "doubts": ["Some of these results are doubtful; see the notes after them."], "notes_on_the_results": {"doubts": ["In rev-vdW-DF2 the minimum just after the top is shallow, and lies about 1.02 eV above the products' own states. The way on from there wasn't followed, so the barrier may be too low."]}, "run_times": ["a search for a fragment's layers with the learned potential PET-MAD (82 atoms): 707 s on 16 vCPUs (AMD EPYC).", "anneals by molecular dynamics, and relaxations with a learned potential, and not DFT (74 atoms): 107 s on one shared H100.", "relaxations with a learned potential, and not DFT (74 atoms): 1 s on one shared H100.", "rev-vdW-DF2 relaxation of a slab in our DFT code, 4 runs (74 atoms): 36 to 42 s each on 16 vCPUs (AMD EPYC).", "rev-vdW-DF2 single point on a slab in our DFT code, with a search for lower electronic states, 4 runs (74 to 82 atoms): 19 to 260 s each on 16 vCPUs (AMD EPYC).", "a search for a fragment's poses with the learned potential PET-MAD (72 atoms): 224 s on 16 vCPUs (AMD EPYC).", "a search for a step's saddles with the learned potential PET-MAD, 2 runs (72 to 82 atoms): 347 to 842 s each on 16 vCPUs (AMD EPYC).", "a search for a fragment's poses among spectators with the learned potential PET-MAD (82 atoms): 221 s on 16 vCPUs (AMD EPYC).", "rev-vdW-DF2 search for a saddle and its ends in our DFT code, with the learned potential PET-MAD choosing the steps (82 atoms): 1,101 s on 16 vCPUs (AMD EPYC).", "r²SCAN+rVV10 single point on a slab in our DFT code, with a search for lower electronic states, 2 runs (74 to 82 atoms): 116 to 153 s each on 16 vCPUs (AMD EPYC).", "optB88-vdW single point on a slab in our DFT code, with a search for lower electronic states, 2 runs (74 to 82 atoms): 38 to 108 s each on 16 vCPUs (AMD EPYC, Intel Xeon).", "RPBE single point on a slab in our DFT code, with a search for lower electronic states, 2 runs (74 to 82 atoms): 33 to 42 s each on 16 vCPUs (AMD EPYC).", "rev-vdW-DF2 force constants of an adsorbate by finite differences in our DFT code, 2 runs (82 atoms): 385 to 680 s each on 16 vCPUs (AMD EPYC, Intel Xeon)."]}